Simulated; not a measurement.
{"formula": "AuTeCl", "space_group": "P2_1/c", "property": "orbital make-up of the electronic states", "method": {"name": "r²SCAN+rVV10, with Löwdin's projections of the states", "program": "our DFT code", "known_error": "In our tests on 61 crystals, our DFT code and VASP agreed within 0.05 eV on a centre and 1 point on a share nine times in ten, but another choice of orbitals often changes a share by 10 to 60% of itself, and typically moves a centre by 0.1 eV, or by 0.3 for an early metal's d and 0.7 for a metal's p."}, "notes": ["Our DFT code projects the states on free atoms' orbitals, made orthogonal by Löwdin's method, and our own script averages over energy, so counts and shares are approximate.", "A shell's centre is the mean energy of the middle 80% of its filled states, over all its element's atoms, and its marks are the means around their 10% and 90% points. Its count includes its share of the bonds, so a formally empty shell has one too.", "Energies are from the valence-band top, and states are counted down to −12 eV, or −17 for Te 5s, Te 5p and Cl 3p. A shell may have gaps between its marks, so its centre is a mean and needn't be a level. Weight in a distant band can pull a mark far out, and the centre too.", "The shares of the highest filled and the lowest empty state are means over any states that are degenerate with them. Those within 0.3 eV can differ, since a flatter band nearby can outweigh that state.", "The rest of the states lies in shells that aren't named, such as most elements' outer s, or in no orbital, as between the atoms. Most metals' empty p shells aren't projected on, so their neighbours' counts and shares take in part of that weight.", "These states are calculated without spin–orbit coupling, which would split Au 5d and Te 5p."], "caution": "The crystal's structure or ground state is in some doubt; see the notes after the results.", "values": {"filled_shells": {"Au 5d": {"electrons_per_atom": 9.5, "centre_eV": -4.03, "lower_mark_eV": -5.6, "upper_mark_eV": -2.0}, "Te 5s": {"electrons_per_atom": 1.9, "centre_eV": -11.04, "lower_mark_eV": -12.1, "upper_mark_eV": -5.7}, "Te 5p": {"electrons_per_atom": 4.0, "centre_eV": -2.69, "lower_mark_eV": -5.7, "upper_mark_eV": -0.4}, "Cl 3p": {"electrons_per_atom": 5.5, "centre_eV": -2.42, "lower_mark_eV": -5.0, "upper_mark_eV": -0.9}}, "shares_within_0.3_eV_of_the_valence_band_top_percent": {"Te 5p": 68, "Cl 3p": 19, "Au 5d": 9, "Te 5s": 1, "the rest": 3}, "shares_within_0.3_eV_of_the_conduction_band_bottom_percent": {"Te 5p": 58, "Au 5d": 21, "Cl 3p": 14, "Te 5s": 1, "the rest": 5}, "shares_of_the_highest_filled_state_percent": {"Te 5p": 73, "Cl 3p": 12, "Au 5d": 11, "the rest": 3}, "shares_of_the_lowest_empty_state_percent": {"Te 5p": 57, "Au 5d": 21, "Cl 3p": 15, "the rest": 6}}, "structure": {"cell": {"a": 6.237, "b": 7.45, "c": 7.151, "beta": 104.02}, "sites": [["Au", "4e", 0.0264, 0.1344, 0.2606], ["Te", "4e", 0.2173, 0.6306, 0.9889], ["Cl", "4e", 0.3115, 0.1007, 0.0922]], "relaxed_in": "r²SCAN+rVV10", "starting_structure": "a calculated one from the Alexandria database"}, "ground_state": {"method": "r²SCAN+rVV10", "program": "our DFT code", "energy_above_hull_meV_per_atom": 0, "magnetic_order": "none"}, "notes_on_the_results": {"notes": ["The remaining notes are on the crystal's structure and ground state.", "In our tests on compounds of Rh, Ir, Pd, Pt or Au with oxygen or a halogen, so narrow a gap in r²SCAN+rVV10 was typically 45 to 65% narrower than HSE06's, which may itself be too wide."]}, "run_times": {"this_property": ["Our DFT code, r²SCAN+rVV10 single point with density of states (12 atoms, 4×4×4 k-mesh, 576-point k-mesh for the density of states): 44 s on 16 vCPUs (Intel Xeon)."]}}